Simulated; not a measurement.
{"formula": "In5Ga2Bi5", "space_group": "C2/m", "property": "electric field gradients and quadrupole couplings", "method": {"name": "r²SCAN+rVV10", "program": "dft", "known_error": "In our tests on 74 crystals, 83 quadrupole couplings of various elements lay typically 10% from the measured ones, and within 25% four times in five, though small ones can be far off."}, "notes": ["Spin–orbit coupling is left out, which can move the gradients at and beside In and Bi. In our tests it moved some heavy elements' by next to nothing, and Bi's in Bi₂Se₃ by over half."], "caution": "Some of these results are doubtful; see the notes after them.", "values": {"sites": null}, "structure": {"cell": {"a": 9.268, "b": 5.696, "c": 12.965, "beta": 91.61}, "sites": [["In", "2a", 0, 0, 0], ["In", "4i", 0.1684, 0, 0.7949], ["In", "4i", 0.1626, 0, 0.5502], ["Ga", "4i", 0.4584, 0, 0.7301], ["Bi", "2d", 0, 0.5, 0.5], ["Bi", "4i", 0.1412, 0, 0.2967], ["Bi", "4i", 0.3439, 0, 0.0947]], "relaxed_in": "r²SCAN+rVV10", "starting_structure": "a calculated one from the Alexandria database"}, "ground_state": {"method": "r²SCAN+rVV10", "program": "dft", "energy_above_hull_meV_per_atom": 122, "magnetic_order": "none"}, "notes_on_the_results": {"notes": ["The gradients are for atoms at rest. Vzz is the tensor's principal value of largest size, in 10²¹ V/m², and η its asymmetry. C_Q is the size of eQVzz/h, for ²⁰⁹Bi, which has spin 9/2 and Q = −422 mb (arXiv:2503.19488). A site's number counts its element's sites in the structure's order. None is given as a value, since a gradient at Bi didn't settle.", "The gradient at Bi1 didn't settle, since its Vzz of about −2.97 changes by 1.38 on a coarser mesh of k-points.", "At Bi2, Vzz = −30.4 at 73° to its shortest bond (to Ga) and η = 0.88, so ²⁰⁹Bi has C_Q = 310 MHz and its highest NQR line at 48.3 MHz.", "At Bi3, Vzz = −25.3 at 14° to its shortest bond (to Ga) and η = 0.86, so ²⁰⁹Bi has C_Q = 258 MHz and its highest NQR line at 40.3 MHz. A coarser mesh of k-points changes it by 5%.", "By Löwdin's projections, Bi2's p orbital along the axis of Vzz holds 1.08 electrons, and the two across it 0.95 each on average; Bi3's p orbital along the axis of Vzz holds 1.09 electrons, and the two across it 1.00 each on average. These counts move charge from anions to cations, so they compare only between sites with like neighbours, and to about 0.03 electron. In our tests an imbalance of under 0.2 electron followed the gradient poorly.", "Vzz at other sites: In1 −5.41, In2 −6.41 (with η = 0.80, so of unsure sign), In3 +4.43, Ga −2.34.", "At another element's site that isn't called unsure, a coarser mesh of k-points may change the gradient by up to a quarter, or by 0.04 × 10²¹ V/m² where it is small.", "The remaining notes are on the crystal's structure and ground state.", "Started from a learned potential's guess instead, DFT relaxes the crystal into another form, with space group C2/m and 28.53 Å³ per atom, which is 21 meV per atom lower, and which the energy above the hull doesn't count."]}, "run_times": {"this_property": ["r²SCAN+rVV10 single point with electric field gradients, 2 runs (12 atoms, 800 eV cutoff): 1.7 min (243 k-points) and 2.3 min (576 k-points) on 16 vCPUs (Intel Xeon).", "r²SCAN+rVV10 single point (12 atoms, 288 k-points): 46 s on 16 vCPUs (Intel Xeon).", "Together these used 77 vCPU-minutes."]}}